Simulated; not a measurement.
{"formula": "Ca2Mg3Rh", "space_group": "R-3m", "property": "magnetic moments under pressure", "method": {"name": "r²SCAN, from cells of slightly less and more volume with the shape and atoms relaxed, at 0 K", "program": "dft", "known_error": "In our tests of r²SCAN on three strongly magnetic metals, the net moment's fall with pressure was within 12% of the measured one in two of them, but three times too small in YFe₂, and in 29 crystals whose d ln m/d ln V was 1 or more, another meta-GGA found no magnetic order in half, and typically differed by a factor of two in the rest."}, "notes": ["The remaining notes are on the crystal's structure and ground state.", "r²SCAN can give a metal moments that are too large, or that the real one lacks, and can choose the wrong order."], "caution": "The crystal's structure or ground state is in some doubt; see the notes after the results.", "structure": {"cell": {"a": 5.993, "c": 13.755}, "sites": [["Ca", "6c", 0, 0, 0.3721], ["Mg", "9d", 0.5, 0, 0.5], ["Rh", "3a", 0, 0, 0]], "relaxed_in": "r²SCAN", "starting_structure": "a calculated one from the Alexandria database"}, "values": {"log_moment_slope_with_log_volume": 0.71, "hydrostatic_bulk_modulus_GPa": 45.7}, "ground_state": {"method": "r²SCAN", "program": "dft", "energy_above_hull_meV_per_atom": 98, "magnetic_order": "ferromagnetic"}, "notes_on_the_results": {"notes": ["With 2% less and more volume (steps of 0.02 in ln V), and the shape and atoms relaxed, in the same magnetic order, the pressure changes by +0.95 and −0.88 GPa, which is a bulk modulus of 45.7 GPa. Each 1% of volume changes a by 0.36% and c by 0.28%.", "The integral of the spin density's size, which is 0.35 μB per atom, changes by −1.44% when squeezed and by +1.39% when stretched, so d ln m/d ln V is 0.71. The net moment doesn't change.", "The remaining notes are on the crystal's structure and ground state.", "The ground state leaves out spin–orbit coupling, which is strong on Rh, and can change or remove the moments, and with them the order and any gap."]}, "run_times": {"this_property": ["r²SCAN relaxation in a fixed cell, 7 runs (6 atoms, 676 k-points, spin-polarised): from 10 s (1 step) to 32 s (3 steps) on 16 vCPUs (Intel Xeon), summing to 2.2 min."]}}